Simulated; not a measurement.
{"formula": "FeRuAl2", "space_group": "P4/mmm", "property": "magnetic ground state among collinear orders", "method": {"name": "r²SCAN", "program": "dft", "known_error": "On metals of V to Ni other than oxides and halides in our tests, it told rightly whether a magnet has a net moment or is an antiferromagnet in 82 of 96, made strong magnets' net moments 14% too large on average, and gave moments to 13 of 22 that have no magnetic order. Its competing phases and elements may have used any of our builds. Put on one zero, their energies agreed within 0.13 meV per atom in nine of ten, but about one magnetic run in fifty ended in another state."}, "notes": ["The moments are spins alone, and a site's is that within a sphere whose radius is about 0.4 of its atom's shortest bond.", "r²SCAN puts the magnetic metals Cr, Fe and Co too low in energy beside many of their compounds, so one that has been made can seem unstable, most of all where that element is among its competing phases.", "Plain r²SCAN's moments in the antiferromagnetic metals that we tested were about right where the measured ones are large, but 1 to 2 μB too high where those are about 2 μB or less. Plain r²SCAN also gives moments, small or large, to many metals that have no magnetic order."], "caution": "Some of these results are doubtful; see the notes after them.", "structure": {"cell": {"a": 4.193, "c": 2.931}, "sites": [["Fe", "1a", 0, 0, 0], ["Ru", "1c", 0.5, 0.5, 0], ["Al", "2e", 0, 0.5, 0.5]], "relaxed_in": "r²SCAN", "starting_structure": "a calculated one from the Alexandria database"}, "values": {"magnetic_order": "antiferromagnetic", "kind_of_order_is_decided_in_this_method": true, "net_moment_μB_per_formula_unit": 0.0, "site_moments_μB": {"Fe": [2.2, -2.2], "Al": [0.04, -0.04, 0.0]}, "list_of_orders": [{"order": "the ground state's order (spins opposed in none of the Fe–Fe pairs at 2.94 Å and half at 4.19 Å)", "energy_meV_per_magnetic_atom": -33}, {"order": "parallel spins", "energy_meV_per_magnetic_atom": 0}, {"order": "spins opposed in half of the Fe–Fe pairs at 2.94 Å and half at 4.19 Å", "energy_meV_per_magnetic_atom": 23}, {"order": "spins opposed in none of the Fe–Fe pairs at 2.94 Å and all at 4.19 Å", "energy_meV_per_magnetic_atom": 41}, {"order": "spins opposed in all of the Fe–Fe pairs at 2.94 Å and half at 4.19 Å", "energy_meV_per_magnetic_atom": 76}]}, "ground_state": {"method": "r²SCAN", "program": "dft", "energy_above_hull_meV_per_atom": 109}, "notes_on_the_results": {"notes": ["By their coarse meshes of k-points, the list's energies can be several meV off.", "Spins are parallel out to 2.93 Å, and opposed in half of the Fe–Fe pairs at 4.19 Å and in half at 5.12 Å. The spins form alternating (100) layers, 4.2 Å apart.", "This is the lowest state found from 14 collinear starts. The list's distances and energies, per Fe, are from rougher runs with fewer k-points, on the structure relaxed from parallel spins. With the two compared states relaxed and with the full k-points, this state lies 32 meV per Fe below parallel spins. The list leaves out further states, from +81 up.", "In its magnetic order, a distortion strains the crystal by up to 0.3%, which is averaged out in the structure that is given."]}}